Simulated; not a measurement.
{"formula": "NiSeO3", "space_group": "Pnma", "property": "band gap and magnetic moments under pressure", "method": {"name": "r²SCAN+U (U = 2.4 eV on Ni), from cells of slightly less and more volume with the shape and atoms relaxed, at 0 K", "program": "dft", "known_error": "In our tests of r²SCAN on nine mostly stiff crystals without moments, the gap's dE/d ln V was on average 1.0 eV from the measured one and its dE/dP 7 meV per GPa, though a soft crystal's error per GPa can be many times that, and those tests say nothing of a magnet's slopes."}, "notes": ["The remaining notes are on the crystal's structure and ground state.", "A real form can lie above another if it is made at high pressure or temperature. DFT can also misrank two forms, as r²SCAN puts rutile above anatase, and hcp Co above bcc.", "In our tests on oxides of divalent Mn or Ni, the gap in r²SCAN with a U was mostly too narrow, by up to 1.8 eV.", "r²SCAN+U can choose the wrong magnetic order, or give one to a crystal that really has none."], "values": {"gap_slope_with_pressure_meV_per_GPa": 15.8, "gap_slope_with_log_volume_eV": -1.8, "least_direct_gap_slope_with_log_volume_eV": -1.92, "log_moment_slope_with_log_volume": 0.05, "hydrostatic_bulk_modulus_GPa": 114}, "structure": {"cell": {"a": 5.903, "b": 7.548, "c": 4.949}, "sites": [["Ni", "4a", 0, 0, 0], ["Se", "4c", 0.0212, 0.25, 0.4805], ["O", "4c", 0.0719, 0.25, 0.8237], ["O", "8d", 0.183, 0.0753, 0.361]], "relaxed_in": "r²SCAN+U (U = 2.4 eV on Ni)", "starting_structure": "a calculated one from the Materials Project"}, "ground_state": {"method": "r²SCAN+U", "program": "dft", "energy_above_hull_meV_per_atom": 17, "band_gap_eV": 3.38, "magnetic_order": "antiferromagnetic"}, "notes_on_the_results": {"notes": ["With 2% less and more volume (steps of 0.02 in ln V), and the shape and atoms relaxed, in the same magnetic order, the pressure changes by +2.39 and −2.17 GPa, which is a bulk modulus of 114 GPa. Each 1% of volume changes a by 0.37%, b by 0.40% and c by 0.23%.", "The r²SCAN+U gap changes by +33 meV when squeezed and by −39 meV when stretched, so dE/d ln V is −1.80 eV and dE/dP is 15.8 meV per GPa.", "The least direct gap changes by +37 meV when squeezed and by −40 meV when stretched, so its dE/d ln V is −1.92 eV and its dE/dP is 16.9 meV per GPa.", "The integral of the spin density's size, which is 0.39 μB per atom, changes by −0.10% when squeezed and by +0.09% when stretched, so d ln m/d ln V is 0.05.", "The remaining notes are on the crystal's structure and ground state.", "The crystal lies 17 meV per atom above another structure of this formula, one from the Materials Project in space group C2/c."]}, "run_times": {"this_property": ["r²SCAN+U relaxation in a fixed cell, 6 runs (20 atoms, 180 k-points, spin-polarised): from 31 s (2 steps) to 70 s (6 steps) on 16 vCPUs (AMD EPYC), summing to 4.8 min.", "r²SCAN+U single point with band energies, 3 runs (20 atoms, 180 k-points, spin-polarised): from 23 s (bands at 47 k-points) to 26 s (bands at 71 k-points) on 16 vCPUs (AMD EPYC), summing to 73 s.", "Together these used 97 vCPU-minutes."]}}